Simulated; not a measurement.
{"formula": "Ba6AuAs", "space_group": "P-31c", "property": "relaxed structure and formation energy", "method": {"name": "r²SCAN", "program": "dft", "known_error": "On alloys and other crystals with few anions or none in our tests, it missed measured formation enthalpies by 0.05 eV per atom and volumes by 1.5% on average. Its competing phases and elements may have used any of our builds. Put on one zero, their energies agreed within 0.13 meV per atom in nine of ten, but about one magnetic run in fifty ended in another state."}, "notes": ["A learned potential took the relaxation's first steps, and DFT finished it. No distortion of lower symmetry was looked for, except any that an order of spins or orbitals brings, so the crystal may be unstable against one.", "The values with spin–orbit coupling rest on a further run, with no atom moved and the spins started along c. All the others leave it out.", "The hull is built from a list of measured and predicted phases of these elements, in the same method. Most of those were relaxed by a learned potential and then loosely by DFT, which in a few left the potential's cell as it was.", "In our tests the cohesive energies of 22 transition metals missed by 0.4 eV per atom on average, and a compound carries its elements' errors in proportion.", "The states at the Fermi level are averaged over about 0.1 eV.", "The formation energy is relative to bcc Ba, fcc Au and black As (not its usual form).", "Our list of phases has no other structure of this formula, so none was compared.", "r²SCAN can give a metal moments that are too large, or that the real one lacks, and can choose the wrong order."], "caution": "Some of these results are doubtful; see the notes after them.", "structure": {"cell": {"a": 8.049, "c": 15.532}, "sites": [["Ba", "12i", 0.0048, 0.3272, 0.1252], ["Au", "2c", "1/3", "2/3", 0.25], ["As", "2b", 0, 0, 0]], "relaxed_in": "r²SCAN", "before_relaxation": {"source": "a calculated one from the Alexandria database", "space_group": "P-31c", "cell": {"a": 8.073, "c": 15.455}, "sites": [["Ba", "12i", 0.0033, 0.3305, 0.1234], ["Au", "2c", "1/3", "2/3", 0.25], ["As", "2b", 0, 0, 0]]}}, "values": {"formation_energy_eV_per_atom": -0.594, "energy_above_hull_meV_per_atom": 47, "cohesive_energy_eV_per_atom": 2.91, "band_gap_eV": 0.0, "states_at_fermi_level_per_eV_per_atom": 0.37, "unenhanced_sommerfeld_coefficient_mJ_per_K2_per_mol_of_atoms": 0.87, "density_g_per_cm3": 4.18, "volume_Å3_per_atom": 54.47, "magnetic_order": "ferromagnetic", "kind_of_order_is_decided_in_this_method": false, "net_moment_μB_per_formula_unit": 0.11, "formation_energy_with_spin_orbit_eV_per_atom": -0.593, "band_gap_with_spin_orbit_eV": 0.0, "states_at_fermi_level_with_spin_orbit_per_eV_per_atom": 0.42, "dimensions_of_bonding": 3, "is_polar": false, "nearest_neighbours_Å": {"Ba–As": 3.26, "Ba–Au": 3.31}, "neighbours": {"Ba": "1 As at 3.26 Å and 1 Au at 3.31 Å (As–Ba–Au 134°)", "Au": "6 Ba at 3.31 Å [octahedron]", "As": "6 Ba at 3.26 Å [AsBa₆ octahedron]"}, "energy_above_that_mixture_meV_per_atom": 47}, "notes_on_the_results": {"notes": ["The magnetic order is undecided, since no order with opposed spins was tried."]}, "run_times": {"relaxation_and_ground_state": ["The learned potential PET-MAD, first guess at the structure, which DFT may not use (16 atoms): 27 s on 4 vCPUs (AMD EPYC).", "r²SCAN single point, 2 runs (16 atoms): 22 s (48 k-points, light settings) and 56 s (12 k-points, spin-polarised) on 4 vCPUs (Intel Xeon).", "r²SCAN single point, 2 runs (16 atoms, 48 k-points, spin-polarised, light settings): 11 to 17 s each on 16 vCPUs (AMD EPYC).", "r²SCAN relaxation, 4 runs (16 atoms): from 14 s (75 k-points, 5 steps) to 1.8 min (144 k-points, spin-polarised, 2 steps) on 16 vCPUs, summing to 3.2 min.", "r²SCAN single point with band energies (16 atoms, 144 k-points, bands at 51 k-points, spin-polarised): 56 s on 16 vCPUs (AMD EPYC).", "r²SCAN single point with density of states (16 atoms, 32 k-points, 256-point k-mesh for the density of states, spin-polarised): 46 s on 16 vCPUs (AMD EPYC).", "r²SCAN+SOC single point with density of states (16 atoms, 32 k-points, 256-point k-mesh for the density of states): 3.9 min on 16 vCPUs (Intel Xeon).", "Together these used 2.6 vCPU-hours."]}}